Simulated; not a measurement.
{"formula": "Pd5InAl2", "space_group": "I4/mmm", "property": "relaxed structure and formation energy", "method": {"name": "r²SCAN", "program": "dft", "known_error": "On alloys and other crystals with few anions or none in our tests, it missed measured formation enthalpies by 0.05 eV per atom and volumes by 1.5% on average. Its competing phases and elements may have used one too. Put on one zero, their energies agreed within 0.13 meV per atom in nine of ten, but about one magnetic run in fifty ended in another state."}, "notes": ["A learned potential took the relaxation's first steps, and DFT finished it. No distortion of lower symmetry was looked for, except any that an order of spins or orbitals brings, so the crystal may be unstable against one.", "The hull is built from a list of measured and predicted phases of these elements, in the same method. Most of those were relaxed by a learned potential and then loosely by DFT, which in a few left the potential's cell as it was.", "In our tests the cohesive energies of 22 transition metals missed by 0.4 eV per atom on average, and a compound carries its elements' errors in proportion.", "The states at the Fermi level are averaged over about 0.1 eV.", "A label such as Pd1 counts that element's sites, in the structure's order.", "Our list of phases has no other structure of this formula, so none was compared."], "structure": {"cell": {"a": 4.085, "c": 14.451}, "sites": [["Pd", "2a", 0, 0, 0], ["Pd", "8g", 0, 0.5, 0.1415], ["In", "2b", 0, 0, 0.5], ["Al", "4e", 0, 0, 0.2473]], "relaxed_in": "r²SCAN", "before_relaxation": {"source": "a calculated one from the Open Quantum Materials Database", "space_group": "I4/mmm", "cell": {"a": 4.121, "c": 14.608}, "sites": [["Pd", "2a", 0, 0, 0], ["Pd", "8g", 0, 0.5, 0.1417], ["In", "2b", 0, 0, 0.5], ["Al", "4e", 0, 0, 0.2474]]}}, "values": {"formation_energy_eV_per_atom": -0.764, "energy_above_hull_meV_per_atom": 2, "cohesive_energy_eV_per_atom": 4.52, "band_gap_eV": 0.0, "states_at_fermi_level_per_eV_per_atom": 0.36, "unenhanced_sommerfeld_coefficient_mJ_per_K2_per_mol_of_atoms": 0.84, "density_g_per_cm3": 9.65, "volume_Å3_per_atom": 15.07, "magnetic_order": "none", "dimensions_of_bonding": 3, "is_polar": false, "nearest_neighbours_Å": {"Pd–Al": 2.55, "Pd–In": 2.89}, "neighbours": {"Pd1": "4 In at 2.89 Å and 8 Pd at 2.89 Å [cuboctahedron]", "Pd2": "4 Al (2 at 2.55 and 2 at 2.60 Å), 6 Pd at 2.89 Å and 2 In at 2.89 Å", "In": "12 Pd at 2.89 Å [cuboctahedron]", "Al": "8 Pd (4 at 2.55 and 4 at 2.60 Å) and 4 Al at 2.89 Å [distorted cuboctahedron]"}, "shortest_distances_of_other_pairs_Å": {"In–Al": 3.65}, "lowest_mixture_of_other_formulas": [{"formula": "Pd5Al3", "space_group": "Pbam", "share_of_atoms": 0.444, "formation_energy_eV_per_atom": -0.853, "structure_is_from": "the Materials Project"}, {"formula": "Pd13In9", "space_group": "P-3m1", "share_of_atoms": 0.306, "formation_energy_eV_per_atom": -0.588, "structure_is_by_analogy": true}, {"formula": "Pd2Al", "space_group": "Pnma", "share_of_atoms": 0.25, "formation_energy_eV_per_atom": -0.828, "structure_is_from": "the Materials Project"}], "energy_above_that_mixture_meV_per_atom": 2}, "notes_on_the_results": {"notes": ["The formation energy is relative to fcc Pd (ferromagnetic in r²SCAN, unlike the real metal; the moments lower it by about 10 meV per atom), tetragonal In and fcc Al.", "The relaxed crystal is itself among the listed phases, one from OQMD.", "No lower state came from starting with parallel spins."]}, "run_times": {"relaxation_and_ground_state": ["The learned potential PET-MAD, first guess at the structure, which DFT may not use (8 atoms): 15 s on 4 vCPUs (AMD EPYC).", "r²SCAN single point, 5 runs (8 atoms): from 4 s to 19 s (both of those: 288 k-points, spin-polarised, light settings) on 4 vCPUs, summing to 47 s.", "r²SCAN relaxation (8 atoms, 400 k-points, 4 steps): 13 s on 4 vCPUs (Intel Xeon 6975P-C).", "r²SCAN relaxation (8 atoms, 800 k-points, 4 steps): 9 s on 16 vCPUs (Intel Xeon).", "r²SCAN single point with band energies (8 atoms, 400 k-points, bands at 172 k-points): 11 s on 4 vCPUs (Intel Xeon 6975P-C).", "Together these used 8.1 vCPU-minutes."]}}